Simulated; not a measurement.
{"formula": "NaMn2CrCl8", "space_group": "P2/m", "property": "relaxed structure and formation energy", "method": {"name": "r²SCAN+U (U = 1.7 eV on Mn and 1 eV on Cr)", "program": "dft", "known_error": "On oxides and halides with a U in our tests, it missed measured formation enthalpies by 0.03 eV per atom and volumes by 1% on average. Its competing phases and elements may have used any of our builds. Put on one zero, their energies agreed within 0.13 meV per atom in nine of ten, but about one magnetic run in fifty ended in another state."}, "notes": ["The hull is built from a list of measured and predicted phases of these elements, in the same method. Most of those were relaxed by a learned potential and then loosely by DFT, which in a few left the potential's cell as it was.", "The energies of the metals with a U, and of O₂, F₂ and Cl₂, each have a shift that is fitted to measured formation enthalpies.", "A label such as Cl1 counts that element's sites, in the structure's order.", "The formation energy is relative to bcc Na, Mn's fitted energy, Cr's fitted energy and Cl₂'s fitted energy.", "Our list of phases has no other structure of this formula, so none was compared.", "In our tests on five chlorides and bromides, the gap in r²SCAN with a U was up to 1.5 eV too narrow.", "r²SCAN+U can choose the wrong magnetic order, or give one to a crystal that really has none."], "values": {"formation_energy_eV_per_atom": -1.584, "energy_above_hull_meV_per_atom": 57, "band_gap_eV": 1.45, "gap_is_direct": false, "least_direct_gap_eV": 1.49, "density_g_per_cm3": 2.89, "volume_Å3_per_atom": 22.4, "magnetic_order": "ferromagnetic", "kind_of_order_is_decided_in_this_method": true, "net_moment_μB_per_formula_unit": 13.0, "dimensions_of_bonding": 3, "is_polar": false, "nearest_neighbours_Å": {"Cr–Cl": 2.36, "Mn–Cl": 2.48, "Na–Cl": 2.65}, "neighbours": {"Na": "6 Cl (2 at 2.65 and 4 at 2.71 Å) [NaCl₆ octahedron, angles 75 to 105°]", "Mn": "6 Cl (2 at 2.48, 2 at 2.55 and 2 at 2.64 Å) [MnCl₆ octahedron, angles 80 to 97°]", "Cr": "6 Cl (4 at 2.36 and 2 at 2.45 Å) [CrCl₆ octahedron]", "Cl1": "2 Mn at 2.48 Å and 1 Na at 2.65 Å", "Cl2": "1 Cr at 2.45 Å and 2 Mn at 2.64 Å", "Cl3": "1 Cr at 2.36 Å, 1 Mn at 2.55 Å and 1 Na at 2.71 Å"}, "shortest_distances_of_other_pairs_Å": {"Mn–Mn": 3.79, "Na–Cr": 3.83}, "lowest_mixture_of_other_formulas": [{"formula": "Na2Mn3Cl8", "space_group": "R-3m", "share_of_atoms": 0.542, "formation_energy_eV_per_atom": -1.778, "structure_is_from": "the Materials Project"}, {"formula": "CrCl3", "space_group": "R-3", "share_of_atoms": 0.333, "formation_energy_eV_per_atom": -1.42, "structure_is_from": "the Materials Project"}, {"formula": "MnCl2", "space_group": "R-3m", "share_of_atoms": 0.125, "formation_energy_eV_per_atom": -1.637, "structure_is_from": "the Materials Project"}], "energy_above_that_mixture_meV_per_atom": 57}, "structure": {"cell": {"a": 5.802, "b": 7.652, "c": 6.055, "beta": 90.74}, "sites": [["Na", "1a", 0, 0, 0], ["Mn", "2l", 0.5, 0.2479, 0.5], ["Cr", "1b", 0, 0.5, 0], ["Cl", "2m", 0.2812, 0, 0.6588], ["Cl", "2n", 0.2565, 0.5, 0.6826], ["Cl", "4o", 0.2271, 0.2799, 0.168]], "relaxed_in": "r²SCAN+U (U = 1.7 eV on Mn and 1 eV on Cr)", "before_relaxation": {"source": "a calculated one from the Alexandria database", "space_group": "P2/m", "cell": {"a": 5.86, "b": 7.66, "c": 6.059, "beta": 91.37}, "sites": [["Na", "1a", 0, 0, 0], ["Mn", "2l", 0.5, 0.2491, 0.5], ["Cr", "1b", 0, 0.5, 0], ["Cl", "2m", 0.2907, 0, 0.6605], ["Cl", "2n", 0.2649, 0.5, 0.6882], ["Cl", "4o", 0.2231, 0.2804, 0.177]]}}, "notes_on_the_results": {"notes": ["DFT reaches this structure both by itself and after a learned potential has taken the relaxation's first steps. No distortion of lower symmetry was looked for, except any that an order of spins or orbitals brings, so the crystal may be unstable against one.", "Through its 6 Cl, Na shares edges with 2 Cr, and corners with 8 Mn. Through its 6 Cl, Mn shares edges with 2 Mn, and corners with 4 Na and 4 Cr. Through its 6 Cl, Cr shares edges with 2 Na, and corners with 8 Mn.", "Occupations of the d shells' natural orbitals, out of 1 for each spin, with U = 1 eV on Cr and 1.7 eV on Mn: Mn, majority 1.00 × 3, 0.99 × 2 and minority 0.09, 0.08, 0.03, 0.02 × 2; Cr, majority 0.98 × 3, 0.40, 0.38 and minority 0.24, 0.21, 0.08, 0.07 × 2.", "The band gap is indirect, from Γ to the zone-boundary point k = (0.5, 0, −0.5). Both edges of the gap belong to the majority spin. The least direct gap within one spin lies at the zone-boundary point k = (0.5, 0, −0.5). Here k is in the reciprocal axes of the conventional cell."]}, "run_times": {"relaxation_and_ground_state": ["The learned potential PET-OMat, first guess at the structure, which DFT may not use (12 atoms): 12 s on 4 vCPUs (AMD EPYC).", "r²SCAN+U single point, 19 runs (spin-polarised): from 10 s (12 atoms, 24 k-points, light settings) to 52 s (24 atoms, 12 k-points, light settings) on 4 vCPUs (Intel Xeon), summing to 7.2 min.", "r²SCAN+U single point, 9 runs (spin-polarised): from 4 s (24 atoms, 12 k-points, light settings) to 74 s (48 atoms, 48 k-points) on 16 vCPUs, summing to 3.1 min.", "r²SCAN+U relaxation, 2 runs (12 atoms, spin-polarised): 5 s (24 k-points, 4 steps) and 17 s (36 k-points, 7 steps) on 16 vCPUs.", "r²SCAN+U single point with band energies, 3 runs (12 atoms, 192 k-points, spin-polarised): from 23 s (bands at 9 k-points) to 39 s (bands at 98 k-points) on 16 vCPUs (Intel Xeon), summing to 87 s.", "Together these used 1.8 vCPU-hours."]}}